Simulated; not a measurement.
{"formula": "ZrCo4Sn", "space_group": "F-43m", "property": "electric field gradients and quadrupole couplings", "method": {"name": "r²SCAN", "program": "dft", "known_error": "In our tests on 74 crystals, none a known magnet or with a U, 83 quadrupole couplings lay typically 10% from the measured ones, but small ones can be far off, and in four salts with nearly degenerate d orbitals Fe's Mössbauer splittings were mostly 1.6 to 3 times too large."}, "notes": ["The gradients are for atoms at rest. Vzz is the tensor's principal value of largest size. A coupling is the size of eQVzz/h, for the isotope's tabulated quadrupole moment Q (Stone, IAEA, INDC(NDS)-0833, 2021).", "Spin–orbit coupling is left out, which can move the gradients at and beside Sn. In our tests it moved some heavy elements' by next to nothing, and Bi's in Bi₂Se₃ by over half.", "The gradients are those of the magnetic state, whose order, uneven filling of the orbitals or slight distortion can give a site a gradient or an asymmetry that the structure's symmetry forbids. Where it makes a site's atoms differ, the largest is given. An NQR line leaves out the hyperfine field of that order, which would split it.", "The remaining notes are on the crystal's structure and ground state.", "r²SCAN puts the magnetic metals Cr, Fe and Co too low in energy beside many of their compounds, so one that has been made can seem unstable, most of all where that element is among its competing phases.", "r²SCAN can give a metal moments that are too large, or that the real one lacks, and can choose the wrong order."], "structure": {"cell": {"a": 6.939}, "sites": [["Zr", "4a", 0, 0, 0], ["Co", "16e", 0.6265, 0.6265, 0.6265], ["Sn", "4c", 0.25, 0.25, 0.25]], "relaxed_in": "r²SCAN", "starting_structure": "a calculated one from the Alexandria database"}, "values": {"sites": {"Zr": {"Vzz_1e21_V_per_m2": 0.0}, "Co": {"Vzz_1e21_V_per_m2": -5.94, "asymmetry": 0.0, "Vzz_axis": "along ⟨111⟩", "isotope": "59Co", "quadrupole_coupling_size_MHz": 60.3, "highest_NQR_line_MHz": 12.9}, "Sn": {"Vzz_1e21_V_per_m2": 0.0}}}, "ground_state": {"method": "r²SCAN", "program": "dft", "energy_above_hull_meV_per_atom": 103, "magnetic_order": "ferromagnetic"}, "notes_on_the_results": {"notes": ["Among the atoms of Co, Vzz lies along 4 different directions.", "By Löwdin's projections, Co's d orbitals hold 7.80 electrons, and dxy + dx²−y² − (dxz + dyz)/2 − dz² is +0.04, with z along the axis of Vzz. These counts move charge from anions to cations, so they compare only between sites with like neighbours, and to about 0.03 electron. A positive imbalance makes Vzz more positive, but uneven p orbitals, which aren't counted, often outweigh it."]}, "run_times": {"this_property": ["r²SCAN single point with electric field gradients (6 atoms, 17×17×17 k-mesh, spin-polarised): 40 s on 16 vCPUs (AMD EPYC).", "r²SCAN single point with electric field gradients (6 atoms, 13×13×13 k-mesh, spin-polarised): 63 s on 4 vCPUs (AMD EPYC).", "r²SCAN single point (6 atoms, 1,024 k-points, spin-polarised): 48 s on 4 vCPUs (AMD EPYC).", "Together these used 18 vCPU-minutes."]}}